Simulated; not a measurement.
{"step": "SiClCH3* → SiCH3* + Cl*", "face": "Ir(111)", "about": "Part of a network of reactions for the thermal atomic layer deposition of Ir on itself. The slab was cut from the crystal at rev-vdW-DF2's lattice (a = 3.859 Å), and is 11.1 Å thick, with its lowest 67% of atoms held. In rev-vdW-DF2's tests of this slab with Cl, CO and an adatom, a finer k-mesh than the energies' moved an energy of adsorption by up to 0.02 eV (1.0%), a wider cell (where the site was the same) by 0.05 eV (2.3%), and more held layers by 0.06 eV (2.9%), where the percentages are of those energies' mean size.", "method": "Plane-wave PAW DFT in our DFT code. rev-vdW-DF2 made the structures and vibrations, from starts that learned potentials proposed, and r²SCAN+rVV10, optB88-vdW and RPBE are single points on those structures. optB88-vdW is close kin to rev-vdW-DF2, so their agreement shows little, and RPBE has no dispersion, so it binds large fragments too weakly. A star marks what is adsorbed. Each fragment is alone in its cell on a clean face, where a film that grows is crowded and rough. Energies are electronic, with no zero-point energy unless they say so. The slab is Ir96, with its lowest 64 atoms held, in a cell of 1.03 nm² by 27.5 Å, with a dipole correction. Its k-mesh is 2×2 shifted for structures and 3×3 shifted for energies, which are extrapolated from a Gaussian smearing of 0.2 eV. Each energy had a search for lower electronic states. rev-vdW-DF2's also tested for a magnet, and the other methods have spin only where it found one. Wavenumbers are with the slab held still, so by the reduced mass the stretch of a bond to one of its atoms is too low, by up to about half where that atom is much the lighter. Reactants and products are each at their lowest found, and apart, from runs that aren't among those timed here. Atoms count as bonded within 1.22 times the sum of their covalent radii plus 0.1 Å, and hollows of different stacking aren't told apart.", "search": "The learned potential PET-MAD began 18 scans and 40 guesses with the bonds half made, and refined the lowest, which it also tried at 24 other places. Another learned potential climbed from 32 copies of the lowest tops. DFT tried 2 of the lowest paths, and a lower one may exist. Moves between sites and conformers are taken to be faster than the step. One calculator jumped between all these structures, which is the likely cause of any warning on its trajectory's energy.", "known_errors": ["Against 15 barriers of small molecules on Ru, Rh, Ir and NiAl, derived from measurements (three are those of functionals that match molecular beams, one of them RPBE), the mean absolute error was 0.41 eV (46% of the mean size) in rev-vdW-DF2, 0.50 (55%) in r²SCAN+rVV10, 0.35 (39%) in optB88-vdW and 0.16 (18%) in RPBE. On average rev-vdW-DF2 put the 7 from the gas 0.56 eV (77%) too low, the 5 splittings on the surface 0.29 eV (31%) too low and the 3 recombinations 0.28 eV (22%) too high. In rev-vdW-DF2, 29 differences between them of over 0.2 eV (0.87 on average) were 58% off, and 86% had the right sign. So rev-vdW-DF2 missed our pass mark (0.2 eV and 25%, with differences under 50% off and 85% right in sign). RPBE met it. Trends between faces are barely tested. No measured case had a halogen, a precursor or a large ligand, or was on Mo or a silicide.", "A random 162 steps were searched again on PET-MAD alone, about three times as hard and from another seed. In rev-vdW-DF2 its top was over 0.1 eV lower (about 14% of a typical barrier) in 24, and that much higher in 11. Only 10 of the lower ones were converged saddles that lead to the products, and those were at most 0.5 eV lower.", "As a test of the program alone, VASP made r²SCAN+rVV10 single points on the same structures for 1099 steps of smaller fragments without spin. Its barriers differed from our DFT code's by a mean 0.004 eV (0.6% of their mean size), and by at most 0.03."], "outcome": "The top is a saddle that was converged on DFT's forces, with a negative curvature along its mode. DFT relaxations from its two sides gave the structures before and after it. Those could stop at 0.05 eV/Å, so either may be a shelf and no true minimum.", "top_above_the_reactants_eV": {"rev-vdW-DF2": 0.14, "r²SCAN+rVV10": 0.16, "optB88-vdW": 0.15, "RPBE": 0.17, "range": "0.03 eV, 19% of their mean size (0.02 eV without RPBE)"}, "reaction_energy_eV": {"rev-vdW-DF2": -0.24, "r²SCAN+rVV10": -0.36, "optB88-vdW": -0.16, "RPBE": -0.12, "range": "0.24 eV, 109% of their mean size (0.20 eV without RPBE)", "signs": "agree"}, "rates": {"about": "By transition-state theory, at kT/h over the highest in free energy of the top and the two sides, with no tunnelling, diffusion or count of equivalent paths. Where two fragments meet, a constant is per site, and is to be multiplied by both coverages. The adsorbate's atoms vibrate harmonically on a rigid slab, with imaginary modes and those under 50 cm⁻¹ raised to that, which understates the entropy of what is loosely bound.", "°C": [200, 300, 400], "forward": {"rev-vdW-DF2_zero_point_change_to_the_top_eV": -0.02, "rev-vdW-DF2_prefactor_over_the_top_at_300_°C_per_s": "6.5e+12", "log10_rate_constant_per_s": {"rev-vdW-DF2": [11.4, 11.7, 11.9], "r²SCAN+rVV10": [11.3, 11.6, 11.8], "optB88-vdW": [11.3, 11.6, 11.8], "RPBE": [11.1, 11.4, 11.7], "range": [0.3, 0.3, 0.2], "range_without_RPBE": [0.1, 0.1, 0.1]}}, "backward": {"rev-vdW-DF2_zero_point_change_to_the_top_eV": -0.01, "rev-vdW-DF2_prefactor_over_the_top_at_300_°C_per_s": "6.3e+12", "log10_rate_constant_per_s": {"rev-vdW-DF2": [8.8, 9.5, 10.0], "r²SCAN+rVV10": [7.4, 8.4, 9.1], "optB88-vdW": [9.6, 10.2, 10.6], "RPBE": [9.8, 10.3, 10.7], "range": [2.4, 1.9, 1.6], "range_without_RPBE": [2.2, 1.8, 1.5]}}}, "in_rev-vdW-DF2": {"apart": {"SiClCH3*": "Si to 3 Ir; Cl to 1 Ir", "SiCH3*": "Si to 3 Ir", "Cl*": "Cl to 3 Ir"}, "along_the_path": {"before": {"eV_against_the_top_on_the_structures_mesh": -0.12, "parting_Si5–Cl6_Å": 2.22, "bonded": "Si to 3 Ir; Cl to 1 Ir"}, "top": {"eV_against_the_top_on_the_structures_mesh": 0.0, "parting_Si5–Cl6_Å": 2.62, "bonded": "Si to 3 Ir; Cl to 1 Ir"}, "after": {"eV_against_the_top_on_the_structures_mesh": -0.11, "parting_Si5–Cl6_Å": 3.55, "bonded": "Si to 3 Ir; Cl to 1 Ir"}}, "at_the_top": {"bonds_to_the_slab_Å": {"Si5–Ir(s)": [2.32, 2.33, 2.58], "Cl6–Ir(s)": [2.41]}, "own_bonds_Å": {"C1–H2": 1.1, "C1–H3": 1.1, "C1–H4": 1.1, "C1–Si5": 1.87, "Si5–Cl6": 2.62}, "bader_charge_e": 0.81, "bader_charges_e": {"C1": -0.73, "H2": 0.05, "H3": 0.05, "H4": 0.05, "Si5": 1.86, "Cl6": -0.46}, "work_function_eV": {"clean": 5.75, "with_it": 5.22}, "d_band_centre_of_the_bonded_atoms_when_clean_eV": -2.13, "largest_move_of_a_slab_atom_Å": 0.1, "wavenumbers_cm-1": "124i 77 84 97 108 157 247 259 312 724 738 757 1212 1385 1389 2949 3037 3041", "structure_Å": "C1 0.00 0.00 3.58; H2 0.84 -0.47 4.11; H3 -0.94 -0.29 4.06; H4 0.10 1.09 3.61; Si5 -0.01 -0.56 1.80; Cl6 -0.02 -3.09 2.47; Ir(s) -1.46 -1.04 0.05; Ir(s) 1.43 -1.05 0.05; Ir(s) -0.02 1.35 0.07; Ir(s) -0.02 -3.41 0.08"}}, "run_times": ["a search for a fragment's poses with the learned potential PET-MAD (102 atoms): 829 s on 16 vCPUs (Intel Xeon).", "a search for a step's saddles with the learned potential PET-MAD (102 atoms): 905 s on 16 vCPUs (AMD EPYC).", "rev-vdW-DF2 search for a saddle and its ends in our DFT code, with the learned potential PET-MAD choosing the steps (102 atoms): 2,323 s on 16 vCPUs (Intel Xeon).", "rev-vdW-DF2 relaxation of a slab in our DFT code (96 atoms): 58 s on 16 vCPUs (AMD EPYC).", "rev-vdW-DF2 single point on a slab in our DFT code, with a search for lower electronic states, 3 runs (96 to 102 atoms): 30 to 579 s each on 16 vCPUs (AMD EPYC).", "r²SCAN+rVV10 single point on a slab in our DFT code, with a search for lower electronic states, 2 runs (96 to 102 atoms): 206 to 363 s each on 16 vCPUs (AMD EPYC).", "optB88-vdW single point on a slab in our DFT code, with a search for lower electronic states, 2 runs (96 to 102 atoms): 52 to 92 s each on 16 vCPUs (AMD EPYC).", "RPBE single point on a slab in our DFT code, with a search for lower electronic states, 2 runs (96 to 102 atoms): 39 to 86 s each on 16 vCPUs (AMD EPYC).", "searches for saddles and their ends with a learned potential, and not DFT (102 atoms): 19 s on one shared H100.", "rev-vdW-DF2 force constants of an adsorbate by finite differences in our DFT code (102 atoms): 897 s on 16 vCPUs (AMD EPYC)."]}